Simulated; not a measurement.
{"formula": "Cs2PbCe2Se6", "space_group": "C2/m", "property": "refractive index and optical absorption", "method": {"name": "r²SCAN+rVV10 by independent particles, moved to HSE06's gap, without excitons, local fields, phonons or spin–orbit coupling", "program": "dft", "known_error": "In our tests on 54 crystals with direct gaps over 1.2 eV, it missed the refractive index measured below the gap by 3% on average, while Abbe numbers were about a quarter too high, and absorption near the edge was often only half the measured."}, "notes": ["If p, d or f levels of Pb form a band edge, spin–orbit coupling mixes them, which can brighten a weak or forbidden transition, though not one that parity forbids, and can shrink the spread between polarisations. r²SCAN+rVV10 misplaces the f levels of Ce, so the transitions from or to them are unreliable.", "The onsets share the error of HSE06's gap. In our three tests on gaps that end in an empty f level, HSE06 without spin–orbit coupling lay 0 to 1.1 eV above the measured optical gap.", "Coordinates of k are in the reciprocal axes of the conventional cell.", "The remaining notes are on the crystal's structure and ground state.", "r²SCAN leaves the 4f electron of trivalent Ce at the Fermi level, which can make an insulator a metal. A partly filled 4f shell has several states in r²SCAN, and a calculation can end in one that is up to 0.1 eV per atom above the lowest."], "caution": "Some of these results are doubtful; see the notes after them.", "values": {"refractive_index_at_long_wavelengths": 2.48, "electronic_permittivity": 6.17, "refractive_index_at_589_nm": 3.09, "refractive_index_at_589_nm_by_polarisation": {"perpendicular to the ab plane": 2.52, "along b": 3.29, "along a": 3.38}, "birefringence_at_long_wavelengths": 0.324, "birefringence_at_589_nm": 0.852, "abbe_number": null, "onset_of_direct_absorption_at_1_per_μm_eV": 1.84, "onset_above_band_gap_eV": 0.2, "onset_of_direct_absorption_at_10_per_μm_eV": 2.22, "direct_absorption_at_589_nm_per_μm": 2.5, "efficiency_of_an_ideal_solar_cell_0.5_μm_thick_by_direct_absorption_percent": 22.3}, "structure": {"cell": {"a": 7.406, "b": 12.883, "c": 8.688, "beta": 105.24}, "sites": [["Cs", "4g", 0, 0.1585, 0], ["Pb", "2c", 0, 0, 0.5], ["Ce", "4h", 0, 0.334, 0.5], ["Se", "4i", 0.2987, 0, 0.3121], ["Se", "8j", 0.2345, 0.1781, 0.686]], "relaxed_in": "r²SCAN+rVV10", "starting_structure": "a calculated one from the Alexandria database"}, "ground_state": {"method": "r²SCAN+rVV10", "program": "dft", "energy_above_hull_meV_per_atom": 36, "magnetic_order": "none"}, "notes_on_the_results": {"notes": ["Every transition is moved up by 0.74 eV, which makes the least direct gap 1.68 eV, as in HSE06. The band gap in HSE06 is 1.64 eV, and without phonons nothing is absorbed between the two.", "The transition across r²SCAN+rVV10's least direct gap, at a point near k = (0, 0.33, 0), is forbidden or nearly so: its Kane energy 2|p|²/m is under 0.01 eV. No transition at that point up to 3.0 eV higher has a mean Kane energy of 1 eV.", "Some polarisation reaches 1 per μm at 1.82 eV, and at 2.21 eV all of them do, a spread of 0.39 eV. The first polarisation lies along a and the last nearly perpendicular to the ab plane, 88° apart.", "Up to 9 eV, the mean ε₂, smoothed by 0.1 eV, has peaks of 6.4 at 2.4 eV, 4.3 at 4.2 eV, 9.8 at 5.3 eV and 5.6 at 7.7 eV.", "Light of 589 nm lies above the direct gap, so the index there is the real part of a complex one, which we haven't tested and which can change fast with the wavelength. The mean index doesn't rise from 656 nm to 486, where it is 2.91 and 2.51, so it has no Abbe number.", "Sunlight (AM1.5G) offers 24.4 mA/cm² above the band gap of 1.64 eV, of which a film 500 nm thick on a mirror, with no reflection at its front, absorbs 18.2. With only the radiative loss of a perfect absorber with that gap, a film's efficiency would be 22.3%.", "Spin–orbit coupling, which is left out, narrows the least direct gap by 0.17 eV, and may move the onsets by as much. The absorption at 589 nm could then be much stronger.", "The remaining notes are on the crystal's structure and ground state.", "Spin–orbit coupling narrows the gap in r²SCAN+rVV10 little, if at all. In our tests on such compounds of Pb, Bi or Po, that gap was typically 20 to 30% narrower than HSE06's, which may itself be too wide.", "Its Ce comes out tetravalent, with no moment, which is doubtful in a compound without N, O, F or Cl: in our tests Ce was trivalent in all 30 such compounds that had a gap and a measured structure, though most of their formulas ask for that. So the real crystal, if it exists, may have moments on Ce, and then a narrower gap or none, whatever the method's usual error."]}, "run_times": {"this_property": ["HSE06 single point with band energies (11 atoms, 45 k-points, bands at 6 k-points): 2.5 min on 32 vCPUs (Intel Xeon).", "r²SCAN+rVV10 single point with independent-particle optics (11 atoms, 100 k-points, 168 bands, k·p interpolation between the k-points): 45 s on 16 vCPUs (Intel Xeon).", "r²SCAN+rVV10 single point with independent-particle optics (11 atoms, 100 k-points, 1 k-point for the optics, 44 empty bands): 60 s on 16 vCPUs (Intel Xeon).", "Together these used 1.8 vCPU-hours."]}}